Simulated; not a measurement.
{"formula": "Mg2PtGa2", "space_group": "C2/m", "property": "optical response and colour of a metal", "method": {"name": "r²SCAN", "program": "dft", "known_error": "In our tests on 21 metals, its reflectance near 633 nm missed the measured one by 4 percentage points in the median, but by 19 to 28 in copper, TiN and AuAl₂, and in an earlier test by 38 in VN."}, "notes": ["The spectrum is that of independent particles, without local fields or spin–orbit coupling. The free electrons' damping isn't calculated, but taken as 0.1 eV. The transitions between bands are smeared by 0.1 eV, and their lifetimes, which would smooth peaks and dips, are left out.", "A reflectance is a flat surface's at normal incidence, and the colour is that of its mirror reflection in daylight. They and ε are means over polarisations. The film is free-standing and has that mean ε, and the sunlight is AM1.5G. The sphere is far smaller than the wavelength, and a value for a range is a mean over photon energy.", "The lowest plasmon is taken as the first energy at which ε₁ rises through zero with an ε₂ under 2, or under 5 if that zero is sharp. The strongest peak of energy loss can lie far higher. Over 8 eV ε₁ often grazes zero, so the plasmon can be many eV wide, and another zero could have counted. Its energy hasn't been tested against measurement."], "values": {"unscreened_plasma_energy_of_free_electrons_eV": 5.91, "least_unscreened_plasma_energy_over_polarisations_eV": 4.55, "polarisation_of_plasmon_and_onset": "in the direction in which the crystal conducts best", "lowest_plasmon_eV": 14.14, "interband_onset_eV": null, "reflectance_percent": {"450 nm": 55, "550 nm": 67, "633 nm": 69, "650 nm": 69}, "permittivity_at_633_nm": {"ε1": -12, "ε2": 16}, "interband_ε2": {"0.5 eV": 80, "0.75 eV": 56, "1 eV": 40, "1.25 eV": 28, "1.5 eV": 21, "2 eV": 15, "3 eV": 13, "5 eV": 4.8}, "plasmonic_quality_−ε1/ε2_at_633_nm": 0.77, "colour_CIELAB": {"L*": 85, "a*": -1, "b*": 10, "C*": 10}, "sunlight_absorbed_by_an_opaque_piece_percent": 29, "daylight_through_a_10_nm_film_percent": 29, "width_of_hyperbolic_range_eV": 0.0, "absorption_of_a_small_sphere_in_water_um2_per_um3": {"400 to 700 nm": 18, "700 to 1350 nm": 3.6}, "mean_interband_ε2_from_800_to_2500_nm": 42}, "structure": {"cell": {"a": 9.684, "b": 4.047, "c": 10.249, "beta": 114.38}, "sites": [["Mg", "4i", 0.008, 0, 0.182], ["Mg", "4i", 0.1887, 0, 0.6206], ["Pt", "4i", 0.2917, 0, 0.1762], ["Ga", "4i", 0.35, 0, 0.9514], ["Ga", "4i", 0.4625, 0, 0.6036]], "relaxed_in": "r²SCAN", "starting_structure": "a calculated one from the Alexandria database"}, "ground_state": {"method": "r²SCAN", "program": "dft", "energy_above_hull_meV_per_atom": 51, "magnetic_order": "none"}, "notes_on_the_results": {"notes": ["The free electrons' plasma energy is 5.91 eV (6.8 along b, 6.2 at 11° from c and 4.6 at 13° from a). The plasmon is given for light polarised in the direction in which the crystal conducts best. With the transitions between bands, the lowest plasmon lies at 14.14 eV, where that polarisation's ε₁ rises through zero and ε₂, with the free electrons' part, is 0.75.", "Up to 8 eV, the mean ε₂ of the transitions between bands has a local peak of 13 at 2.9 eV. For light polarised in the direction in which the crystal conducts best, the ε₂ of the transitions between bands is already over 1 at 0.3 eV, the lowest energy that is looked at, so no onset is given. A clear window, in which it stays under 1 just above the plasmon, is looked for only where the plasmon lies under 5 eV.", "At 633 nm, by axis, ε is −20 + 16i at 43° from c, −13 + 13i along b and −4.1 + 19i at 19° from a. Depending on the polarisation, the reflectance runs from 57 to 77%, a contrast of 20 points.", "The absorption of a small sphere of it in water has no strong, clear peak between 0.5 and 5 eV, but rises to 107 μm² per μm³ by 5 eV. The sphere's plasmon needs ε₁ near −3.5 and a small ε₂.", "From 2.56 eV to 2.86 eV, ε₁ is negative for one polarisation and positive for another. But to count as hyperbolic it has to be larger in size than ε₂ in both, and no such range is 0.05 eV wide. Within that stretch it comes nearest at 2.68 eV, where ε is −6.3 + 9.5i along b and 1.4 + 15i at 11° from a."]}, "run_times": {"this_property": ["r²SCAN single point with independent-particle optics (10 atoms, 384 k-points, 192-point k-mesh for the optics, 130 bands, k·p interpolation between the k-points): 48 s on 16 vCPUs (AMD EPYC)."]}}